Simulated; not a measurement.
{"formula": "MgGa2Se4", "space_group": "I-4", "property": "Bader charges", "method": {"name": "r²SCAN+rVV10, with Bader's analysis of the density", "program": "our DFT code", "known_error": "In our tests on over 100 crystals, our DFT code's and VASP's mean charges of an element differed by 0.01 e in the median, and by about 0.3 e at most, in perchlorates, where our DFT code's match a calculation with all the electrons."}, "notes": ["A Bader charge is not an oxidation state: in a salt it's usually smaller, and in an alloy it also counts how the atoms share the space.", "Our own script averages the atoms' charges, and gives any maximum of the density on a bond between two like atoms of a non-metal or metalloid to those atoms.", "The remaining notes are on the crystal's structure and ground state.", "The gap in r²SCAN+rVV10 is typically 20 to 30% too narrow, by our tests."], "caution": "The crystal's structure or ground state is in some doubt; see the notes after the results.", "values": {"mean_charges_e": {"Mg": 1.64, "Ga": 1.08, "Se": -0.95}, "mean_basin_volumes_Å3": {"Mg": 6.9, "Ga": 14.6, "Se": 34.9}}, "structure": {"cell": {"a": 5.719, "c": 10.741}, "sites": [["Mg", "2a", 0, 0, 0], ["Ga", "2b", 0, 0, 0.5], ["Ga", "2c", 0, 0.5, 0.25], ["Se", "8g", 0.2308, 0.2445, 0.6357]], "relaxed_in": "r²SCAN+rVV10", "starting_structure": "a calculated one, made by putting other elements into a structure from the Materials Project or the Crystallography Open Database and relaxing it with the learned potential PET-OMat"}, "ground_state": {"method": "r²SCAN+rVV10", "program": "our DFT code", "energy_above_hull_meV_per_atom": 0, "magnetic_order": "none"}, "notes_on_the_results": {"notes": ["The remaining notes are on the crystal's structure and ground state.", "Learned potentials relaxed some other structures of this formula and put them higher, and DFT didn't calculate them, so one may still be lower."]}, "run_times": {"this_property": ["Our DFT code, r²SCAN+rVV10 single point with Bader charges (7 atoms, 245 k-points): 24 s on 4 vCPUs (AMD EPYC)."]}}